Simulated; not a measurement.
{"formula": "Bi2PdO4", "space_group": "P4/ncc", "property": "spin–orbit splittings at the band edges", "method": {"name": "r²SCAN with spin–orbit coupling", "program": "dft", "known_error": "In our tests on 11 semiconductors with no atom heavier than tellurium, r²SCAN's split-off energies were typically 5% under the measured ones (in Carrier and Wei, arXiv:cond-mat/0403409), while its gaps are usually too narrow, and its spin splittings have had only one test against measurement (Sakano et al., arXiv:1205.3005)."}, "notes": ["The bands, and so the gap, were made self-consistent with spin–orbit coupling, with no atom moved.", "The crystal has an inversion, which with time reversal keeps every level twofold, so no band's spins are split.", "Coordinates of k are in the reciprocal axes of the conventional cell."], "caution": "The crystal's structure or ground state is in some doubt; see the notes after the results.", "structure": {"origin_choice": 2, "cell": {"a": 8.654, "c": 5.948}, "sites": [["Bi", "8f", 0.0787, 0.9213, 0.25], ["Pd", "4c", 0.25, 0.25, 0.0811], ["O", "16g", 0.0432, 0.1406, 0.0879]], "relaxed_in": "r²SCAN", "starting_structure": "a measured one from the Crystallography Open Database"}, "values": {"r²SCAN_gap_without_the_coupling_eV": 0.26, "r²SCAN_gap_with_the_coupling_eV": 0.25, "valence_top_at": "near k = (0.33, 0, 0)", "conduction_bottom_at": "near k = (0, 0, 0.42)", "valence_spin_splitting_meV": 0, "valence_spin_splitting_coefficient_α_eV_Å": 0, "conduction_spin_splitting_meV": 0, "conduction_spin_splitting_coefficient_α_eV_Å": 0}, "ground_state": {"method": "r²SCAN", "program": "dft", "energy_above_hull_meV_per_atom": 0, "magnetic_order": "none"}, "notes_on_the_results": {"notes": ["Without the coupling, neither edge is a threefold level that lies clear of the other bands, so no split-off energy is given.", "The remaining notes are on the crystal's structure and ground state.", "The ground state's band edges weren't searched for again with spin–orbit coupling, so its gap with that may be too wide.", "In r²SCAN, a gap as narrow as this crystal's is often half the real one, or less."]}, "run_times": {"this_property": ["r²SCAN+SOC single point with band energies (28 atoms, 54 k-points, with a search for the band edges over many further k-points): 29 s on 16 vCPUs (AMD EPYC)."]}}